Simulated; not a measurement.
{"material": "amorphous SiO₂/largely crystalline HfO₂ with an oxide layer of 75% Zr and 25% Ge", "family": "dipole layers between amorphous silica and largely crystalline hafnia", "design": {"dopant": "Zr", "codopant": "Ge", "share": 25}, "added_cations_1e14_per_cm2": {"Ge": 1.81, "Zr": 5.44}, "method": "Learned potentials made this structure. NEP89 quenched the two films, and PET-MAD relaxed them, and then, with every mass set to 25 u, melted the middle of the stack at 5000 K, held it at 3200 K for 4.5 ps, cooled it to 1400 K in 9 ps and then to 100 K, and relaxed it. r²SCAN at 500 eV (PAW, Γ point, dipole correction) then relaxed it for up to 12 steps, towards 0.12 eV/Å. Atoms tagged 0 stayed where the potentials put them, and those tagged 2 moved as one body. The undoped stacks' and crystalline oxides' values were calculated beforehand in the DFT code, with the same PAW files. A threshold shift is the vacuum step of a blank, which is the same stack with a layer of HfO₂, less this stack's.", "check_against_measurements": "This method missed its check: for six elements, differences between mean shifts were 0.32 V off, where 0.25 was allowed and predicting no change gives 0.44. That supports a large change's direction, and not its size. The other quantities are unchecked. No measured shift was compared for Ge. No measured shift was compared for Zr.", "limits": "There is no silicon channel, gate metal or fixed charge, and the layer was put at the interface by hand. The potentials have no explicit long-range electrostatics. PET-MAD's energies favour large dipoles more than r²SCAN's do, so it probably exaggerates differences between layers. The slab's free faces can set its gap. The melt's height is fixed by an assumed volume for each oxide, which the added thickness mostly repeats.", "note": "This is one small glass. Its step scatters from glass to glass by 0.6 to 1.2 V, depending on the layer, so only the mean of many is a prediction. A state's shares are as the DFT code divides it among the atoms, and another division would give other shares.", "zero_of_the_shifts": "The blank only adds HfO₂ to HfO₂, which should shift nothing, yet its vacuum step lies 0.26 ± 0.05 V from that of the stack with no layer, for an unknown cause. So the zero of these shifts is unsure by about that much, and those from the blank were mostly more negative than the measured ones. This layer's mean shift is negative from the blank and positive from the stack with no layer, so the calculation doesn't show which way it moves a threshold.", "threshold_shift_of_all_cells_V": {"mean": -0.097, "standard_error": 0.07, "cells": 127, "mean_from_the_stack_with_no_layer": 0.168}, "r2SCAN": {"vacuum_step_hafnia_less_silica_eV": -1.099, "slab_gap_eV": 4.095, "highest_filled_state_shares": {"O": 0.95, "Si": 0.0, "Hf": 0.04, "Zr": 0.0, "Ge": 0.0}, "lowest_empty_state_shares": {"O": 0.31, "Si": 0.03, "Hf": 0.01, "Zr": 0.65, "Ge": 0.0}, "threshold_shift_V": -0.402, "largest_force_left_eV_per_angstrom": 0.088, "dopants": {"Ge": {"effective_coordination_number": 3.99, "oxygen_bond_angstrom": 1.764, "share_of_its_oxygens_on_Si": 0.12, "share_of_its_oxygens_on_Hf": 0.75}, "Zr": {"effective_coordination_number": 5.61, "oxygen_bond_angstrom": 2.106, "share_of_its_oxygens_on_Si": 0.48, "share_of_its_oxygens_on_Hf": 0.44}}, "Si_O_Si_bridges": 42, "oxygens_on_one_Si": 12, "O_O_bonds": 0}, "structure_from_the_learned_potentials": {"cell_angstrom": [10.5, 10.5, 29.0], "elements": "O Si O O O O Si O O O Si O O O Si O O Si O Si O Si O O O Si O Si Si O Si Si O O O O Si O O O O O Si O O O O O Si Si Si Si O O O O O O O O Si O O Si Si Si O O Si O Si O O Hf O Hf Hf Hf Hf O Hf O Hf Hf O O Hf O Hf O Hf O Hf O O Hf O O O Hf O Hf O O O O O O O O O O Hf O O O O O O O O O O O Hf Hf Hf O Hf O O Hf O O O O Hf O Hf O Hf O O O O Zr O Zr O O O O O O O Ge O Zr Zr O Zr Zr O O O Ge O O", "tags": "010100001001101001000101011101000010001111011110110101011011111010010011112211221221121212112222111112212221122121222111122212211112121112222121111111111111111111111111", "positions_angstrom": [[2.121, 7.28, 5.122], [6.44, 8.634, 9.881], [10.264, 1.556, 7.857], [3.178, 0.796, 13.948], [2.691, 8.242, 7.612], [8.355, 8.876, 6.677], [4.831, 10.38, 6.006], [0.05, 10.174, 5.897], [7.657, 4.572, 16.369], [6.27, 8.581, 8.245], [0.687, 0.964, 6.634], [5.339, 1.406, 12.567], [1.301, 2.493, 9.875], [10.127, 7.461, 5.494], [0.676, 9.62, 12.419], [0.096, 8.623, 7.909], [5.405, 4.219, 6.272], [6.012, 5.745, 9.932], [1.073, 3.748, 7.462], [0.381, 2.865, 8.617], [3.674, 9.359, 5.428], [8.928, 4.771, 10.243], [3.021, 3.514, 5.599], [7.899, 8.498, 10.614], [0.8, 4.905, 5.138], [3.914, 2.021, 13.162], [4.11, 3.309, 14.114], [5.878, 5.574, 12.762], [0.868, 6.426, 5.706], [2.937, 2.327, 11.897], [1.425, 3.586, 5.887], [3.498, 0.993, 8.229], [4.831, 1.484, 5.532], [4.603, 10.494, 7.598], [10.489, 8.425, 11.471], [6.742, 6.724, 6.515], [9.913, 8.779, 6.447], [4.023, 2.496, 7.831], [3.202, 0.759, 9.797], [5.568, 4.924, 11.284], [9.658, 3.763, 9.221], [1.496, 6.375, 12.094], [6.857, 8.356, 6.759], [5.669, 7.281, 10.345], [3.708, 9.022, 15.194], [9.867, 6.081, 10.506], [7.566, 5.372, 9.631], [1.055, 6.288, 7.325], [3.372, 9.698, 13.782], [0.61, 6.995, 10.932], [1.317, 7.613, 8.215], [0.689, 5.596, 13.273], [0.813, 2.128, 5.484], [1.983, 9.085, 13.19], [2.126, 0.716, 7.376], [7.255, 10.057, 12.895], [1.129, 0.373, 11.495], [6.137, 9.443, 5.763], [9.156, 4.05, 14.324], [1.603, 7.323, 9.74], [5.791, 10.374, 12.193], [8.575, 4.018, 11.639], [4.626, 9.414, 12.805], [5.452, 5.758, 6.886], [9.497, 3.419, 12.842], [3.242, 7.932, 6.094], [4.287, 6.706, 6.279], [6.4, 4.678, 14.06], [4.372, 2.923, 6.288], [5.309, 5.519, 8.492], [2.127, 1.472, 10.802], [7.236, 6.502, 12.601], [2.215, 1.25, 17.994], [7.902, 5.947, 18.382], [2.57, 3.34, 21.856], [4.32, 4.754, 22.342], [4.041, 5.606, 18.361], [9.543, 3.031, 19.838], [4.32, 10.001, 22.356], [6.074, 5.866, 22.062], [6.07, 8.584, 19.618], [9.569, 3.336, 21.86], [0.82, 4.751, 22.342], [2.779, 8.429, 19.794], [0.751, 4.482, 20.149], [2.57, 0.614, 22.06], [9.513, 8.522, 19.783], [4.319, 8.627, 23.828], [0.5, 0.43, 17.332], [7.816, 3.378, 23.815], [4.234, 0.698, 17.97], [4.721, 1.538, 16.296], [9.571, 2.085, 23.444], [2.569, 8.588, 21.872], [4.316, 3.382, 23.813], [0.821, 9.999, 22.356], [9.509, 9.9, 18.313], [9.95, 6.866, 18.795], [4.313, 9.737, 20.263], [0.752, 5.367, 18.293], [7.6, 2.099, 15.268], [7.822, 4.752, 22.346], [0.82, 6.186, 23.873], [7.81, 9.824, 20.176], [4.32, 0.943, 23.873], [6.067, 3.341, 21.858], [6.068, 8.589, 21.873], [9.329, 4.393, 18.304], [7.834, 4.534, 20.242], [0.821, 0.942, 23.874], [0.823, 3.38, 23.813], [9.461, 1.896, 17.952], [2.57, 7.333, 23.452], [4.349, 2.034, 19.467], [7.826, 6.185, 23.876], [9.57, 0.608, 22.065], [6.072, 0.614, 22.062], [0.921, 9.264, 20.131], [0.459, 4.419, 16.514], [4.247, 4.471, 20.18], [1.721, 5.501, 14.479], [9.571, 5.864, 22.058], [9.568, 8.585, 21.871], [4.32, 6.187, 23.872], [6.116, 3.396, 19.704], [7.819, 9.999, 22.358], [6.07, 2.09, 23.443], [0.71, 1.933, 20.0], [2.45, 2.874, 19.744], [7.784, 1.96, 20.035], [8.005, 10.041, 16.204], [2.571, 2.09, 23.442], [6.022, 10.219, 18.323], [2.569, 5.866, 22.057], [9.799, 6.482, 13.531], [6.639, 7.76, 17.595], [7.791, 0.674, 18.497], [7.82, 0.94, 23.878], [9.572, 7.332, 23.452], [0.82, 8.627, 23.828], [6.072, 7.335, 23.453], [7.701, 7.321, 19.868], [7.815, 8.626, 23.829], [7.513, 7.898, 14.562], [4.613, 4.622, 16.491], [3.621, 5.276, 14.838], [9.87, 9.688, 13.397], [8.677, 0.666, 14.441], [5.837, 9.986, 10.597], [0.454, 4.104, 12.622], [3.216, 6.726, 16.493], [1.147, 9.192, 16.481], [2.522, 4.203, 18.244], [10.255, 1.306, 15.649], [6.054, 5.102, 18.541], [2.716, 8.418, 16.492], [9.351, 1.843, 12.94], [5.934, 3.082, 15.964], [9.369, 3.324, 16.385], [6.599, 2.447, 17.878], [8.091, 5.794, 14.696], [8.38, 8.238, 12.529], [8.699, 6.85, 16.493], [3.358, 9.236, 17.93], [4.564, 7.243, 19.53], [7.688, 8.331, 16.281], [2.19, 6.737, 18.87], [4.533, 6.245, 13.374]]}, "structure_after_r2SCAN": {"cell_angstrom": [10.5, 10.5, 29.0], "elements": "O Si O O O O Si O O O Si O O O Si O O Si O Si O Si O O O Si O Si Si O Si Si O O O O Si O O O O O Si O O O O O Si Si Si Si O O O O O O O O Si O O Si Si Si O O Si O Si O O Hf O Hf Hf Hf Hf O Hf O Hf Hf O O Hf O Hf O Hf O Hf O O Hf O O O Hf O Hf O O O O O O O O O O Hf O O O O O O O O O O O Hf Hf Hf O Hf O O Hf O O O O Hf O Hf O Hf O O O O Zr O Zr O O O O O O O Ge O Zr Zr O Zr Zr O O O Ge O O", "tags": "010100001001101001000101011101000010001111011110110101011011111010010011112211221221121212112222111112212221122121222111122212211112121112222121111111111111111111111111", "positions_angstrom": [[2.121, 7.28, 5.122], [6.449, 8.589, 9.869], [10.264, 1.556, 7.857], [3.188, 0.658, 13.891], [2.691, 8.242, 7.612], [8.355, 8.876, 6.677], [4.831, 10.38, 6.006], [0.05, 10.174, 5.897], [7.704, 4.42, 16.3], [6.27, 8.581, 8.245], [0.687, 0.964, 6.634], [5.348, 1.309, 12.538], [1.283, 2.464, 9.881], [10.127, 7.461, 5.494], [0.697, 9.523, 12.362], [0.096, 8.623, 7.909], [5.405, 4.219, 6.272], [6.01, 5.717, 9.929], [1.073, 3.748, 7.462], [0.381, 2.865, 8.617], [3.674, 9.359, 5.428], [8.927, 4.732, 10.221], [3.021, 3.514, 5.599], [7.91, 8.41, 10.587], [0.8, 4.905, 5.138], [3.917, 1.898, 13.128], [4.125, 3.174, 14.086], [5.897, 5.457, 12.728], [0.868, 6.426, 5.706], [2.93, 2.254, 11.889], [1.425, 3.586, 5.887], [3.498, 0.993, 8.229], [4.831, 1.484, 5.532], [4.603, 10.494, 7.598], [10.507, 8.329, 11.425], [6.742, 6.724, 6.515], [9.913, 8.779, 6.447], [4.023, 2.496, 7.831], [3.204, 0.734, 9.786], [5.555, 4.847, 11.241], [9.634, 3.737, 9.179], [1.537, 6.261, 12.039], [6.857, 8.356, 6.759], [5.66, 7.25, 10.347], [3.734, 8.868, 15.114], [9.907, 6.012, 10.462], [7.57, 5.363, 9.636], [1.055, 6.288, 7.325], [3.397, 9.563, 13.713], [0.651, 6.911, 10.9], [1.317, 7.613, 8.215], [0.727, 5.491, 13.22], [0.813, 2.128, 5.484], [2.004, 8.966, 13.113], [2.126, 0.716, 7.376], [7.269, 9.946, 12.864], [1.135, 0.287, 11.448], [6.137, 9.443, 5.763], [9.19, 3.91, 14.27], [1.64, 7.294, 9.723], [5.814, 10.286, 12.163], [8.617, 3.951, 11.609], [4.65, 9.305, 12.734], [5.452, 5.758, 6.886], [9.545, 3.305, 12.787], [3.242, 7.932, 6.094], [4.287, 6.706, 6.279], [6.436, 4.54, 13.991], [4.372, 2.923, 6.288], [5.309, 5.519, 8.492], [2.113, 1.423, 10.786], [7.256, 6.378, 12.545], [2.256, 0.996, 17.859], [7.957, 5.702, 18.266], [2.618, 3.053, 21.748], [4.368, 4.467, 22.234], [4.096, 5.371, 18.281], [9.595, 2.768, 19.732], [4.368, 9.715, 22.247], [6.123, 5.579, 21.953], [6.108, 8.351, 19.508], [9.617, 3.05, 21.752], [0.868, 4.465, 22.234], [2.818, 8.182, 19.688], [0.806, 4.215, 20.038], [2.618, 0.327, 21.951], [9.554, 8.266, 19.672], [4.367, 8.341, 23.719], [0.522, 0.216, 17.225], [7.864, 3.092, 23.706], [4.265, 0.462, 17.857], [4.79, 1.352, 16.219], [9.619, 1.799, 23.335], [2.617, 8.301, 21.764], [4.365, 3.095, 23.704], [0.869, 9.713, 22.247], [9.554, 9.641, 18.197], [9.993, 6.603, 18.702], [4.353, 9.484, 20.152], [0.81, 5.119, 18.195], [7.631, 1.968, 15.156], [7.87, 4.465, 22.237], [0.868, 5.899, 23.764], [7.856, 9.567, 20.065], [4.369, 0.656, 23.764], [6.115, 3.055, 21.75], [6.116, 8.303, 21.764], [9.383, 4.146, 18.199], [7.899, 4.276, 20.132], [0.869, 0.655, 23.765], [0.871, 3.094, 23.704], [9.504, 1.653, 17.853], [2.619, 7.046, 23.343], [4.402, 1.79, 19.345], [7.874, 5.899, 23.767], [9.618, 0.322, 21.956], [6.12, 0.328, 21.953], [0.959, 9.009, 20.024], [0.533, 4.157, 16.416], [4.289, 4.209, 20.078], [1.732, 5.434, 14.448], [9.62, 5.577, 21.949], [9.616, 8.299, 21.762], [4.368, 5.9, 23.763], [6.176, 3.148, 19.604], [7.867, 9.713, 22.249], [6.119, 1.803, 23.334], [0.767, 1.673, 19.87], [2.506, 2.628, 19.634], [7.838, 1.701, 19.94], [8.027, 9.898, 16.131], [2.619, 1.804, 23.333], [6.057, 10.005, 18.224], [2.617, 5.58, 21.948], [9.819, 6.348, 13.442], [6.66, 7.555, 17.475], [7.84, 0.425, 18.389], [7.869, 0.654, 23.769], [9.62, 7.046, 23.343], [0.869, 8.341, 23.719], [6.12, 7.048, 23.344], [7.736, 7.082, 19.737], [7.864, 8.339, 23.72], [7.561, 7.762, 14.489], [4.668, 4.454, 16.414], [3.637, 5.122, 14.791], [9.894, 9.57, 13.339], [8.69, 0.529, 14.348], [5.876, 9.953, 10.566], [0.508, 3.987, 12.589], [3.271, 6.543, 16.416], [1.165, 8.972, 16.384], [2.58, 3.964, 18.14], [10.281, 1.117, 15.549], [6.11, 4.866, 18.472], [2.738, 8.218, 16.389], [9.385, 1.728, 12.859], [5.98, 2.915, 15.906], [9.408, 3.122, 16.303], [6.695, 2.251, 17.78], [8.13, 5.652, 14.622], [8.404, 8.118, 12.479], [8.758, 6.696, 16.394], [3.4, 8.996, 17.833], [4.607, 7.004, 19.432], [7.735, 8.176, 16.21], [2.231, 6.493, 18.769], [4.554, 6.119, 13.354]]}, "run_times": ["melt and quench of 2 cells with the learned potential PET-MAD, 64 runs (168 atoms): 2,061 to 4,903 s each on 4 vCPUs (AMD EPYC, Intel Xeon).", "r²SCAN relaxation, 128 runs (168 atoms): 101 to 600 s each on 16 vCPUs (AMD EPYC, Intel Xeon).", "HSE06 single point, 4 runs (168 atoms): 434 to 776 s each on 16 vCPUs (AMD EPYC, Intel Xeon)."]}